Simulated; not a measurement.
{"formula": "Zr4SnSiC2", "space_group": "P-6m2", "property": "band gap", "method": {"name": "HSE06, without phonons or spin–orbit coupling", "program": "dft", "known_error": "In our tests HSE06 closed several narrow gaps, of up to 0.3 eV, and an optical one of 0.75 eV. A zero can also be false where the real crystal has a lower symmetry."}, "values": {"band_gap_eV": 0.0, "band_gap_with_spin_orbit_eV": null}, "structure": {"cell": {"a": 3.352, "c": 14.093}, "sites": [["Zr", "2g", 0, 0, 0.3524], ["Zr", "2h", "1/3", "2/3", 0.1723], ["Sn", "1a", 0, 0, 0], ["Si", "1d", "1/3", "2/3", 0.5], ["C", "2i", "2/3", "1/3", 0.2611]], "relaxed_in": "r²SCAN", "starting_structure": "a calculated one from the Open Quantum Materials Database"}, "ground_state": {"method": "r²SCAN", "program": "dft", "energy_above_hull_meV_per_atom": 101, "band_gap_eV": 0.0, "band_gap_with_spin_orbit_eV": 0.0, "magnetic_order": "none"}, "notes_on_the_results": {"notes": ["HSE06 with spin–orbit coupling wasn't run, since so plain a metal would have no gap with it either."]}, "run_times": {"this_property": ["HSE06 single point with band energies (8 atoms, 128 k-points, bands at 6 k-points): 27 s on 16 vCPUs (AMD EPYC)."]}}